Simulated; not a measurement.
{"formula": "C32H30O8S2", "space_group": "P-1", "property": "electric field gradients and quadrupole couplings", "method": {"name": "r²SCAN+rVV10", "program": "dft", "known_error": "In our tests on 74 crystals, 83 quadrupole couplings of various elements lay typically 10% from the measured ones, and within 25% four times in five, though small ones can be far off."}, "notes": ["The gradients are for atoms at rest. Vzz is the tensor's principal value of largest size. A coupling is the size of eQVzz/h, for the isotope's tabulated quadrupole moment Q (Stone, IAEA, INDC(NDS)-0833, 2021). A site's number counts its element's sites in the structure's order.", "Our tests had no ²H. Where water or a CH₃, NH₃ or NH₄ group turns, a measured coupling is an average, and can be far smaller."], "caution": "Some of these results are doubtful; see the notes after them.", "structure": {"cell": {"a": 4.989, "b": 10.437, "c": 13.218, "alpha": 100.43, "beta": 93.27, "gamma": 94.33}, "sites": [["C", "2i", 0.022, 0.2248, 0.2812], ["C", "2i", 0.0531, 0.8657, 0.4873], ["C", "2i", 0.0696, 0.2533, 0.9911], ["C", "2i", 0.1089, 0.7338, 0.4701], ["C", "2i", 0.1242, 0.0838, 0.4388], ["C", "2i", 0.1347, 0.8951, 0.7834], ["C", "2i", 0.1561, 0.7066, 0.0715], ["C", "2i", 0.1801, 0.9513, 0.4249], ["C", "2i", 0.2887, 0.6844, 0.4001], ["C", "2i", 0.3497, 0.5516, 0.3853], ["C", "2i", 0.3538, 0.8979, 0.3513], ["C", "2i", 0.3482, 0.4106, 0.7457], ["C", "2i", 0.3587, 0.8569, 0.8491], ["C", "2i", 0.3995, 0.2824, 0.7333], ["C", "2i", 0.4168, 0.7694, 0.3391], ["C", "2i", 0.475, 0.4942, 0.6852], ["H", "2i", 0.0085, 0.9546, 0.8346], ["H", "2i", 0.0041, 0.6679, 0.5121], ["H", "2i", 0.1223, 0.2855, 0.233], ["H", "2i", 0.091, 0.7035, 0.1487], ["H", "2i", 0.1142, 0.7151, 0.6735], ["H", "2i", 0.2205, 0.9588, 0.7343], ["H", "2i", 0.2119, 0.6097, 0.0387], ["H", "2i", 0.2096, 0.4508, 0.8008], ["H", "2i", 0.2574, 0.4875, 0.4322], ["H", "2i", 0.3266, 0.78, 0.0799], ["H", "2i", 0.3026, 0.2169, 0.7781], ["H", "2i", 0.3882, 0.3137, 0.0773], ["H", "2i", 0.3292, 0.08, 0.0612], ["H", "2i", 0.439, 0.9605, 0.3023], ["H", "2i", 0.4298, 0.5953, 0.6963], ["O", "2i", 0.0979, 0.138, 0.9945], ["O", "2i", 0.2391, 0.3507, 0.0402], ["O", "2i", 0.3731, 0.743, 0.8608], ["O", "2i", 0.4661, 0.0462, 0.1067], ["S", "2i", 0.293, 0.1883, 0.3664]], "relaxed_in": "r²SCAN+rVV10", "starting_structure": "a measured one from the Crystallography Open Database"}, "values": {"sites": {"C1": {"Vzz_1e21_V_per_m2": 2.42, "asymmetry": 0.39}, "C2": {"Vzz_1e21_V_per_m2": 2.5, "asymmetry": 0.32}, "C3": {"Vzz_1e21_V_per_m2": 4.2, "asymmetry": 0.82}, "C4": {"Vzz_1e21_V_per_m2": 2.59, "asymmetry": 0.19}, "C5": {"Vzz_1e21_V_per_m2": -2.17, "asymmetry": 0.27}, "C6": {"Vzz_1e21_V_per_m2": 1.0, "asymmetry": 0.73}, "C7": {"Vzz_1e21_V_per_m2": 1.01, "asymmetry": 0.63}, "C8": {"Vzz_1e21_V_per_m2": 2.64, "asymmetry": 0.29}, "C9": {"Vzz_1e21_V_per_m2": 2.93, "asymmetry": 0.2}, "C10": {"Vzz_1e21_V_per_m2": 2.84, "asymmetry": 0.38}, "C11": {"Vzz_1e21_V_per_m2": 2.66, "asymmetry": 0.17}, "C12": {"Vzz_1e21_V_per_m2": 2.98, "asymmetry": 0.24}, "C13": {"Vzz_1e21_V_per_m2": 4.16, "asymmetry": 0.78}, "C14": {"Vzz_1e21_V_per_m2": 2.56, "asymmetry": 0.47}, "C15": {"Vzz_1e21_V_per_m2": 2.93, "asymmetry": 0.2}, "C16": {"Vzz_1e21_V_per_m2": 3.06, "asymmetry": 0.24}, "H1": {"Vzz_1e21_V_per_m2": 2.68, "asymmetry": 0.02, "isotope": "2H", "quadrupole_coupling_size_MHz": 0.185, "highest_NQR_line_MHz": 0.14}, "H2": {"Vzz_1e21_V_per_m2": 2.91, "asymmetry": 0.07, "isotope": "2H", "quadrupole_coupling_size_MHz": 0.201, "highest_NQR_line_MHz": 0.154}, "H3": {"Vzz_1e21_V_per_m2": 2.74, "asymmetry": 0.04, "isotope": "2H", "quadrupole_coupling_size_MHz": 0.189, "highest_NQR_line_MHz": 0.144}, "H4": {"Vzz_1e21_V_per_m2": 2.78, "asymmetry": 0.03, "isotope": "2H", "quadrupole_coupling_size_MHz": 0.192, "highest_NQR_line_MHz": 0.146}, "H5": {"Vzz_1e21_V_per_m2": 2.76, "asymmetry": 0.05, "isotope": "2H", "quadrupole_coupling_size_MHz": 0.19, "highest_NQR_line_MHz": 0.145}, "H6": {"Vzz_1e21_V_per_m2": 2.77, "asymmetry": 0.05, "isotope": "2H", "quadrupole_coupling_size_MHz": 0.191, "highest_NQR_line_MHz": 0.146}, "H7": {"Vzz_1e21_V_per_m2": 2.79, "asymmetry": 0.03, "isotope": "2H", "quadrupole_coupling_size_MHz": 0.193, "highest_NQR_line_MHz": 0.146}, "H8": {"Vzz_1e21_V_per_m2": 2.87, "asymmetry": 0.06, "isotope": "2H", "quadrupole_coupling_size_MHz": 0.198, "highest_NQR_line_MHz": 0.152}, "H9": {"Vzz_1e21_V_per_m2": 2.89, "asymmetry": 0.06, "isotope": "2H", "quadrupole_coupling_size_MHz": 0.199, "highest_NQR_line_MHz": 0.153}, "H10": {"Vzz_1e21_V_per_m2": 2.82, "asymmetry": 0.03, "isotope": "2H", "quadrupole_coupling_size_MHz": 0.195, "highest_NQR_line_MHz": 0.148}, "H11": {"Vzz_1e21_V_per_m2": 2.87, "asymmetry": 0.07, "isotope": "2H", "quadrupole_coupling_size_MHz": 0.198, "highest_NQR_line_MHz": 0.153}, "H12": {"Vzz_1e21_V_per_m2": 2.47, "asymmetry": 0.14, "isotope": "2H", "quadrupole_coupling_size_MHz": 0.171, "highest_NQR_line_MHz": 0.134}, "H13": {"Vzz_1e21_V_per_m2": 2.4, "asymmetry": 0.14, "isotope": "2H", "quadrupole_coupling_size_MHz": 0.166, "highest_NQR_line_MHz": 0.13}, "H14": {"Vzz_1e21_V_per_m2": 2.9, "asymmetry": 0.07, "isotope": "2H", "quadrupole_coupling_size_MHz": 0.2, "highest_NQR_line_MHz": 0.153}, "H15": {"Vzz_1e21_V_per_m2": 2.91, "asymmetry": 0.05, "isotope": "2H", "quadrupole_coupling_size_MHz": 0.201, "highest_NQR_line_MHz": 0.153}, "O1": {"Vzz_1e21_V_per_m2": -13.5, "asymmetry": 0.3, "Vzz_axis": "at 87° to its shortest bond (to C)", "isotope": "17O", "quadrupole_coupling_size_MHz": 8.36, "highest_NQR_line_MHz": 2.47}, "O2": {"Vzz_1e21_V_per_m2": 12.2, "asymmetry": 0.18, "Vzz_axis": "at 46° to the line to its nearest atom, an H", "isotope": "17O", "quadrupole_coupling_size_MHz": 7.56, "highest_NQR_line_MHz": 2.25}, "O3": {"Vzz_1e21_V_per_m2": -13.5, "asymmetry": 0.31, "Vzz_axis": "at 87° to its shortest bond (to C)", "isotope": "17O", "quadrupole_coupling_size_MHz": 8.36, "highest_NQR_line_MHz": 2.46}, "O4": {"Vzz_1e21_V_per_m2": 12.3, "asymmetry": 0.22, "Vzz_axis": "at 46° to the line to its nearest atom, an H", "isotope": "17O", "quadrupole_coupling_size_MHz": 7.64, "highest_NQR_line_MHz": 2.27}, "S": {"Vzz_1e21_V_per_m2": -27.2, "asymmetry": 0.62, "isotope": "33S", "quadrupole_coupling_size_MHz": 45.6, "highest_NQR_line_MHz": 24.2}}}, "ground_state": {"method": "r²SCAN+rVV10", "program": "dft", "energy_above_hull_meV_per_atom": 148, "magnetic_order": "none"}, "notes_on_the_results": {"notes": ["By Löwdin's projections, O1's p orbital along the axis of Vzz holds 1.81 electrons, and the two across it 1.49 each on average; O3's p orbital along the axis of Vzz holds 1.81 electrons, and the two across it 1.49 each on average; O4's p orbital along the axis of Vzz holds 1.36 electrons, and the two across it 1.73 each on average. These counts move charge from anions to cations, so they compare only between sites with like neighbours, and to about 0.03 electron. In our tests such counts followed large changes of a gradient, but not always those of about 10%.", "Where the asymmetry is near 1, Vzz's sign and axis say little.", "The remaining notes are on the crystal's structure and ground state.", "In our tests on crystals of molecules, so narrow a gap in r²SCAN+rVV10 was typically 25 to 40% narrower than HSE06's, which may itself be too narrow."]}, "run_times": {"this_property": ["r²SCAN+rVV10 single point with electric field gradients (72 atoms, 72 k-points): 30 s on 16 vCPUs (AMD EPYC).", "r²SCAN+rVV10 single point (72 atoms, 72 k-points): 55 s on 16 vCPUs (AMD EPYC).", "Together these used 23 vCPU-minutes."]}}